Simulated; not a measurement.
{"formula": "C15H19ClN2Pd", "space_group": "P-1", "property": "orbital make-up of the electronic states", "method": {"name": "r²SCAN+rVV10, with Löwdin's projections of the states", "program": "our DFT code", "known_error": "In our tests on 61 crystals, our DFT code and VASP agreed within 0.05 eV on a centre and 1 point on a share nine times in ten, but another choice of orbitals often changes a share by 10 to 60% of itself, and typically moves a centre by 0.1 eV, or by 0.3 for an early metal's d and 0.7 for a metal's p."}, "notes": ["Our DFT code projects the states on free atoms' orbitals, made orthogonal by Löwdin's method, and our own script averages over energy, so counts and shares are approximate.", "A shell's centre is the mean energy of the middle 80% of its filled states, over all its element's atoms, and its marks are the means around their 10% and 90% points. Its count includes its share of the bonds, so a formally empty shell has one too.", "What a shell has below the lowest energy that is counted, as in the 2s bands of N, O and F, is left out, so its count can be short.", "Energies are from the valence-band top, and states are counted down to −12 eV. A shell may have gaps between its marks, so its centre is a mean and needn't be a level. Weight in a distant band can pull a mark far out, and the centre too.", "The shares of the highest filled and the lowest empty state are means over any states that are degenerate with them. Those within 0.3 eV can differ, since a flatter band nearby can outweigh that state.", "The rest of the states lies in shells that aren't named, such as most elements' outer s, or in no orbital, as between the atoms. Most metals' empty p shells aren't projected on, so their neighbours' counts and shares take in part of that weight.", "The remaining notes are on the crystal's structure and ground state.", "In a crystal of molecules, the gap in r²SCAN+rVV10 was typically 35 to 45% narrower than by G₀W₀ in our tests."], "values": {"filled_shells": {"N 2p": {"electrons_per_atom": 3.4, "centre_eV": -6.03, "lower_mark_eV": -9.9, "upper_mark_eV": -2.4}, "H 1s": {"electrons_per_atom": 0.6, "centre_eV": -5.96, "lower_mark_eV": -9.4, "upper_mark_eV": -3.6}, "Pd 4d": {"electrons_per_atom": 8.8, "centre_eV": -1.59, "lower_mark_eV": -4.7, "upper_mark_eV": -0.5}, "C 2p": {"electrons_per_atom": 2.8, "centre_eV": -5.48, "lower_mark_eV": -9.2, "upper_mark_eV": -2.0}, "Cl 3p": {"electrons_per_atom": 5.6, "centre_eV": -2.56, "lower_mark_eV": -4.0, "upper_mark_eV": -0.9}}, "shares_within_0.3_eV_of_the_valence_band_top_percent": {"Pd 4d": 71, "C 2p": 10, "Cl 3p": 4, "N 2p": 4, "H 1s": 1, "the rest": 11}, "shares_within_0.3_eV_of_the_conduction_band_bottom_percent": {"C 2p": 64, "N 2p": 20, "Pd 4d": 5, "H 1s": 2, "Cl 3p": 1, "the rest": 7}, "shares_of_the_highest_filled_state_percent": {"Pd 4d": 70, "C 2p": 10, "Cl 3p": 5, "N 2p": 4, "H 1s": 1, "the rest": 11}, "shares_of_the_lowest_empty_state_percent": {"C 2p": 69, "N 2p": 20, "Pd 4d": 2, "H 1s": 2, "the rest": 7}}, "structure": {"cell": {"a": 8.238, "b": 9.527, "c": 10.739, "alpha": 113.25, "beta": 104.7, "gamma": 99}, "sites": [["N", "2i", 0.0952, 0.2578, 0.3605], ["N", "2i", 0.2313, 0.7301, 0.7743], ["H", "2i", 0.0429, 0.7835, 0.0865], ["H", "2i", 0.0025, 0.7476, 0.9047], ["H", "2i", 0.0377, 0.3723, 0.786], ["H", "2i", 0.0484, 0.2776, 0.6088], ["H", "2i", 0.116, 0.1098, 0.7077], ["H", "2i", 0.1137, 0.9414, 0.0489], ["H", "2i", 0.1859, 0.9019, 0.4239], ["H", "2i", 0.2317, 0.4351, 0.7531], ["H", "2i", 0.24, 0.9696, 0.8941], ["H", "2i", 0.2882, 0.6865, 0.6982], ["H", "2i", 0.3146, 0.9363, 0.7493], ["H", "2i", 0.2965, 0.3409, 0.9482], ["H", "2i", 0.3118, 0.789, 0.2341], ["H", "2i", 0.4182, 0.2375, 0.2296], ["H", "2i", 0.358, 0.3748, 0.4686], ["H", "2i", 0.4317, 0.1492, 0.508], ["H", "2i", 0.31, 0.3596, 0.1724], ["H", "2i", 0.411, 0.283, 0.7466], ["H", "2i", 0.4772, 0.5586, 0.7001], ["Pd", "2i", 0.0125, 0.4477, 0.3353], ["C", "2i", -0.0071, -0.005, 0.3321], ["C", "2i", 0.0357, 0.8763, 0.6914], ["C", "2i", 0.0978, 0.8139, 1.015], ["C", "2i", 0.089, 0.39, 0.7068], ["C", "2i", 0.1613, 0.0019, 0.4053], ["C", "2i", 0.2133, 0.8862, 0.7816], ["C", "2i", 0.2687, 0.7751, 0.0237], ["C", "2i", 0.2579, 0.2643, 0.4307], ["C", "2i", 0.297, 0.1382, 0.4532], ["C", "2i", 0.3343, 0.7395, 0.9097], ["C", "2i", 0.3641, 0.7674, 0.1473], ["C", "2i", 0.4164, 0.3059, 0.9548], ["C", "2i", 0.4358, 0.3358, 0.201], ["C", "2i", 0.4933, 0.701, 0.9201], ["C", "2i", 0.4805, 0.2737, 0.8419], ["Cl", "2i", 0.2816, 0.6434, 0.4616]], "relaxed_in": "r²SCAN+rVV10", "starting_structure": "a measured one from the Crystallography Open Database"}, "ground_state": {"method": "r²SCAN+rVV10", "program": "our DFT code", "energy_above_hull_meV_per_atom": 165, "magnetic_order": "none"}, "notes_on_the_results": {"notes": ["The remaining notes are on the crystal's structure and ground state.", "Its volume ends 7% smaller than in the measured structure from which it began. The calculation leaves out thermal and zero-point expansion."]}, "run_times": {"this_property": ["Our DFT code, r²SCAN+rVV10 single point with density of states (76 atoms, 36 k-points, 336-point k-mesh for the density of states): 4.8 min on 16 vCPUs (Intel Xeon)."]}}